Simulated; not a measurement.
{"formula": "Li5Mn3Fe2O10", "space_group": "P-1", "property": "electric field gradients and quadrupole couplings", "method": {"name": "r²SCAN+U (U = 1.7 eV on Mn and 2.5 eV on Fe)", "program": "dft", "known_error": "In our tests on 74 crystals, none a known magnet or with a U, 83 quadrupole couplings lay typically 10% from the measured ones, but small ones can be far off, and in four salts with nearly degenerate d orbitals Fe's Mössbauer splittings were mostly 1.6 to 3 times too large."}, "notes": ["The gradients are for atoms at rest. Vzz is the tensor's principal value of largest size. A coupling is the size of eQVzz/h, for the isotope's tabulated quadrupole moment Q (Stone, IAEA, INDC(NDS)-0833, 2021). A site's number counts its element's sites in the structure's order.", "The gradients are those of the magnetic state, whose order, uneven filling of the orbitals or slight distortion can give a site a gradient or an asymmetry that the structure's symmetry forbids. Where it makes a site's atoms differ, the largest is given. An NQR line leaves out the hyperfine field of that order, which would split it.", "The remaining notes are on the crystal's structure and ground state.", "In our tests on oxides, the gap in r²SCAN with a U missed measured ones by 0.5 eV on average, and was about as often too wide as too narrow.", "r²SCAN+U can choose the wrong magnetic order, or give one to a crystal that really has none."], "caution": "Some of these results are doubtful; see the notes after them.", "values": {"sites": {"Li1": {"Vzz_1e21_V_per_m2": 0.106, "asymmetry": 0.87, "isotope": "7Li", "quadrupole_coupling_size_MHz": 0.103, "highest_NQR_line_MHz": 0.057}, "Li2": {"Vzz_1e21_V_per_m2": 0.074, "asymmetry": 0.93, "isotope": "7Li", "quadrupole_coupling_size_MHz": 0.071, "highest_NQR_line_MHz": 0.041}, "Li3": {"Vzz_1e21_V_per_m2": -0.09, "asymmetry": 0.67, "isotope": "7Li", "quadrupole_coupling_size_MHz": 0.087, "highest_NQR_line_MHz": 0.047}, "Mn1": {"Vzz_1e21_V_per_m2": -2.6, "asymmetry": 0.94, "Vzz_axis": "at 63° to its shortest bond (to O)", "isotope": "55Mn", "quadrupole_coupling_size_MHz": 20.7, "highest_NQR_line_MHz": 5.53}, "Mn2": {"Vzz_1e21_V_per_m2": 1.39, "asymmetry": 0.43, "Vzz_axis": "towards a neighbouring O", "isotope": "55Mn", "quadrupole_coupling_size_MHz": 11.1, "highest_NQR_line_MHz": 3.22}, "Fe": {"Vzz_1e21_V_per_m2": 2.12, "asymmetry": 0.9}, "O1": {"Vzz_1e21_V_per_m2": -2.78, "asymmetry": 0.95, "isotope": "17O", "quadrupole_coupling_size_MHz": 1.72, "highest_NQR_line_MHz": 0.46}, "O2": {"Vzz_1e21_V_per_m2": -2.58, "asymmetry": 0.34, "isotope": "17O", "quadrupole_coupling_size_MHz": 1.59, "highest_NQR_line_MHz": 0.468}, "O3": {"Vzz_1e21_V_per_m2": -4.74, "asymmetry": 0.6, "isotope": "17O", "quadrupole_coupling_size_MHz": 2.93, "highest_NQR_line_MHz": 0.83}, "O4": {"Vzz_1e21_V_per_m2": -5.2, "asymmetry": 0.56, "isotope": "17O", "quadrupole_coupling_size_MHz": 3.22, "highest_NQR_line_MHz": 0.917}, "O5": {"Vzz_1e21_V_per_m2": -3.13, "asymmetry": 0.53, "isotope": "17O", "quadrupole_coupling_size_MHz": 1.94, "highest_NQR_line_MHz": 0.553}}}, "structure": {"cell": {"a": 5.142, "b": 5.168, "c": 7.71, "alpha": 103.97, "beta": 108.31, "gamma": 99.27}, "sites": [["Li", "1a", 0, 0, 0], ["Li", "2i", 0.2208, 0.1028, 0.7194], ["Li", "2i", 0.4251, 0.7107, 0.9164], ["Mn", "1g", 0, 0.5, 0.5], ["Mn", "2i", 0.3947, 0.1966, 0.395], ["Fe", "2i", 0.1989, 0.6037, 0.1863], ["O", "2i", 0.0321, 0.2672, 0.2723], ["O", "2i", 0.1887, 0.3634, 0.9483], ["O", "2i", 0.2181, 0.8203, 0.4635], ["O", "2i", 0.3868, 0.9575, 0.1637], ["O", "2i", 0.4104, 0.4229, 0.6424]], "relaxed_in": "r²SCAN+U (U = 1.7 eV on Mn and 2.5 eV on Fe)", "starting_structure": "a calculated one from the Materials Project"}, "ground_state": {"method": "r²SCAN+U", "program": "dft", "energy_above_hull_meV_per_atom": 38, "magnetic_order": "antiferromagnetic"}, "notes_on_the_results": {"notes": ["By Löwdin's projections, Mn1's d orbitals hold 5.07 electrons, and dxy + dx²−y² − (dxz + dyz)/2 − dz² is −0.26, with z along the axis of Vzz; Mn2's d orbitals hold 5.08 electrons, and dxy + dx²−y² − (dxz + dyz)/2 − dz² is +0.16, with z along the axis of Vzz. These counts move charge from anions to cations, so they compare only between sites with like neighbours, and to about 0.03 electron. A positive imbalance makes Vzz more positive, but uneven p orbitals, which aren't counted, often outweigh it.", "Where the asymmetry is near 1, Vzz's sign and axis say little.", "The remaining notes are on the crystal's structure and ground state.", "The electrons with a U may settle in several states, and this is the lowest that a search found in this cell."]}, "run_times": {"this_property": ["r²SCAN+U single point with electric field gradients (40 atoms, 120 k-points, spin-polarised): 1.9 min on 16 vCPUs (Intel Xeon).", "r²SCAN+U single point (40 atoms, 120 k-points, spin-polarised): 69 s on 16 vCPUs (AMD EPYC).", "Together these used 49 vCPU-minutes."]}}